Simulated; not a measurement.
{"formula": "LaIn2Bi", "space_group": "P4/mmm", "property": "Bader charges", "method": {"name": "r²SCAN+rVV10, with Bader's analysis of the density", "program": "our DFT code", "known_error": "In our tests on over 100 crystals, our DFT code's and VASP's mean charges of an element differed by 0.01 e in the median, and by about 0.3 e at most, in perchlorates, where our DFT code's match a calculation with all the electrons."}, "notes": ["A Bader charge is not an oxidation state: in a salt it's usually smaller, and in an alloy it also counts how the atoms share the space.", "Our own script averages the atoms' charges, and gives any maximum of the density on a bond between two like atoms of a non-metal or metalloid to those atoms.", "Electrons between the atoms, as in an electride, count as an atom's unless the density has a maximum there.", "The values leave out spin–orbit coupling."], "structure": {"cell": {"a": 4.769, "c": 4.948}, "sites": [["La", "1a", 0, 0, 0], ["In", "2e", 0, 0.5, 0.5], ["Bi", "1c", 0.5, 0.5, 0]], "relaxed_in": "r²SCAN+rVV10", "starting_structure": "a calculated one from the Alexandria database"}, "values": {"mean_charges_e": {"La": 1.31, "In": -0.27, "Bi": -0.77}, "mean_basin_volumes_Å3": {"La": 23.7, "In": 27.6, "Bi": 33.6}}, "ground_state": {"method": "r²SCAN+rVV10", "program": "our DFT code", "energy_above_hull_meV_per_atom": 19, "magnetic_order": "none"}, "run_times": {"this_property": ["Our DFT code, r²SCAN+rVV10 single point with Bader charges (4 atoms, 1,764 k-points): 19 s on 4 vCPUs (AMD EPYC)."]}}